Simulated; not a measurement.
{"formula": "Pd4Au2Sn", "space_group": "P1", "property": "relaxed structure and formation energy", "method": {"name": "r²SCAN", "program": "dft", "known_error": "On alloys and other crystals with few anions or none in our tests, it missed measured formation enthalpies by 0.05 eV per atom and volumes by 1.5% on average. Its competing phases and elements may have used any of our builds. Put on one zero, their energies agreed within 0.13 meV per atom in nine of ten, but about one magnetic run in fifty ended in another state."}, "notes": ["A learned potential took the relaxation's first steps, and DFT finished it. No distortion of lower symmetry was looked for, except any that an order of spins or orbitals brings, so the crystal may be unstable against one.", "The values with spin–orbit coupling rest on a further run, with no atom moved. All the others leave it out.", "The hull is built from a list of measured and predicted phases of these elements, in the same method. Most of those were relaxed by a learned potential and then loosely by DFT, which in a few left the potential's cell as it was.", "In our tests the cohesive energies of 22 transition metals missed by 0.4 eV per atom on average, and a compound carries its elements' errors in proportion.", "The states at the Fermi level are averaged over about 0.1 eV.", "A label such as Pd1 counts that element's sites, in the structure's order.", "The formation energy is relative to fcc Pd (ferromagnetic in r²SCAN, unlike the real metal; the moments lower that metal by about 10 meV per Pd atom), fcc Au and grey Sn.", "Our list of phases has no other structure of this formula, so none was compared.", "r²SCAN puts grey tin, the reference for Sn, about 0.1 eV per atom too far below white tin, the metal (against the real difference in Mehl et al., arXiv:2010.07168). So a metal's formation energy can be about 0.1 eV too high for each Sn atom, as our fit to measured intermetallics also finds, with a wide scatter. That changes its energy above the hull only where elemental Sn is a competing phase."], "values": {"formation_energy_eV_per_atom": -0.284, "energy_above_hull_meV_per_atom": 47, "cohesive_energy_eV_per_atom": 4.07, "band_gap_eV": 0.0, "states_at_fermi_level_per_eV_per_atom": 0.32, "unenhanced_sommerfeld_coefficient_mJ_per_K2_per_mol_of_atoms": 0.74, "density_g_per_cm3": 13.58, "volume_Å3_per_atom": 16.4, "magnetic_order": "none", "formation_energy_with_spin_orbit_eV_per_atom": -0.284, "band_gap_with_spin_orbit_eV": 0.0, "states_at_fermi_level_with_spin_orbit_per_eV_per_atom": 0.33, "dimensions_of_bonding": 3, "is_polar": true, "nearest_neighbours_Å": {"Pd–Sn": 2.65, "Pd–Au": 2.75, "Pd–Pd": 2.77}, "neighbours": {"Pd1": "3 Sn (1 at 2.73, 1 at 2.79 and 1 at 2.88 Å), 4 Au (1 at 2.78, 2 at 2.83 and 1 at 2.94 Å) and 5 Pd at 2.84 to 3.11 Å [cuboctahedron]", "Pd2": "7 Pd (3 at 2.81, 3 at 2.84 and 1 at 2.90 Å), 1 Sn at 2.82 Å and 4 Au (2 at 2.84, 1 at 2.85 and 1 at 2.89 Å) [cuboctahedron]", "Pd3, Pd5 and Pd7": "2 Sn at 2.65 to 2.82 Å, 4 Au at 2.75 to 2.90 Å and 6 Pd at 2.81 to 3.11 Å [cuboctahedron]", "Pd4": "2 Sn at 2.73 and 2.77 Å, 5 Pd at 2.81 to 2.95 Å and 5 Au at 2.82 to 2.92 Å [cuboctahedron]", "Pd6": "2 Sn at 2.71 and 3.02 Å, 7 Pd at 2.77 to 2.93 Å and 3 Au (1 at 2.78, 1 at 2.81 and 1 at 2.87 Å) [cuboctahedron]", "Pd8": "3 Sn (1 at 2.74, 1 at 2.83 and 1 at 2.84 Å), 6 Pd at 2.77 to 2.96 Å and 3 Au (1 at 2.83, 1 at 2.87 and 1 at 2.89 Å) [cuboctahedron]", "Au1": "8 Pd at 2.75 to 2.90 Å, 2 Au at 2.79 and 2.90 Å and 2 Sn at 2.85 and 3.03 Å [cuboctahedron]", "Au2": "6 Pd at 2.78 to 2.92 Å, 4 Au at 2.79 to 2.92 Å and 2 Sn at 2.98 and 3.09 Å [cuboctahedron]", "Au3": "8 Pd at 2.79 to 2.94 Å, 3 Au (1 at 2.82, 1 at 2.83 and 1 at 2.98 Å) and 1 Sn at 2.97 Å [cuboctahedron]", "Au4": "9 Pd at 2.79 to 2.89 Å and 3 Au (1 at 2.90, 1 at 2.92 and 1 at 2.98 Å) [cuboctahedron]", "Sn1": "9 Pd at 2.70 to 3.02 Å, 2 Au at 2.85 and 2.98 Å and 1 Sn at 3.31 Å [cuboctahedron]", "Sn2": "8 Pd at 2.65 to 2.88 Å, 3 Au (1 at 2.97, 1 at 3.03 and 1 at 3.09 Å) and 1 Sn at 3.31 Å"}, "lowest_mixture_of_other_formulas": [{"formula": "Pd3Sn", "space_group": "Pm-3m", "share_of_atoms": 0.571, "formation_energy_eV_per_atom": -0.5, "structure_is_from": "the Materials Project"}, {"formula": "Pd4Au7", "space_group": "P-1", "share_of_atoms": 0.286, "formation_energy_eV_per_atom": -0.107, "structure_is_by_analogy": true}, {"formula": "Pd3Au8", "space_group": "C2/m", "share_of_atoms": 0.143, "formation_energy_eV_per_atom": -0.099, "structure_is_from": "Alexandria"}], "energy_above_that_mixture_meV_per_atom": 47}, "structure": {"cell": {"a": 5.65, "b": 6.503, "c": 7.018, "alpha": 111.77, "beta": 92.68, "gamma": 104.11}, "sites": [["Pd", "1a", 0, 0, 0], ["Pd", "1a", 0.0279, 0.2784, 0.427], ["Pd", "1a", 0.1177, 0.5613, 0.8689], ["Pd", "1a", 0.3891, 0.7082, 0.5833], ["Pd", "1a", 0.5227, 0.2703, 0.4153], ["Pd", "1a", 0.62, 0.5612, 0.861], ["Pd", "1a", 0.6689, 0.8414, 0.2896], ["Pd", "1a", 0.8014, 0.4041, 0.1386], ["Au", "1a", 0.158, 0.8483, 0.2917], ["Au", "1a", 0.2561, 0.1409, 0.7121], ["Au", "1a", 0.7538, 0.1369, 0.7077], ["Au", "1a", 0.8863, 0.6933, 0.5765], ["Sn", "1a", 0.3108, 0.4367, 0.1623], ["Sn", "1a", 0.4972, 0.9635, 0.0017]], "relaxed_in": "r²SCAN", "before_relaxation": {"source": "a calculated one from the Alexandria database", "space_group": "P1", "cell": {"a": 5.717, "b": 6.569, "c": 7.067, "alpha": 111.67, "beta": 92.96, "gamma": 104.16}, "sites": [["Pd", "1a", 0, 0, 0], ["Pd", "1a", 0.0316, 0.2787, 0.4268], ["Pd", "1a", 0.1199, 0.5617, 0.8674], ["Pd", "1a", 0.3931, 0.7081, 0.5826], ["Pd", "1a", 0.527, 0.2713, 0.4163], ["Pd", "1a", 0.6225, 0.5612, 0.8607], ["Pd", "1a", 0.6733, 0.842, 0.2893], ["Pd", "1a", 0.8058, 0.4053, 0.1391], ["Au", "1a", 0.1625, 0.8493, 0.2913], ["Au", "1a", 0.2597, 0.1409, 0.7128], ["Au", "1a", 0.7576, 0.137, 0.7077], ["Au", "1a", 0.8902, 0.6944, 0.5761], ["Sn", "1a", 0.3145, 0.437, 0.1621], ["Sn", "1a", 0.4988, 0.9643, 0.001]]}}, "notes_on_the_results": {"notes": ["No lower state came from starting with parallel spins."]}, "run_times": {"relaxation_and_ground_state": ["The learned potential PET-MAD, first guess at the structure, which DFT may not use (14 atoms): 19 s on 4 vCPUs (AMD EPYC).", "r²SCAN single point (14 atoms, 45 k-points, spin-polarised): 40 s on 4 vCPUs (AMD EPYC).", "r²SCAN single point, 4 runs (14 atoms): from 22 s (150 k-points, light settings) to 49 s (432 k-points) on 16 vCPUs (Intel Xeon), summing to 2.6 min.", "r²SCAN relaxation (14 atoms, 175 k-points, 5 steps): 51 s on 16 vCPUs (Intel Xeon).", "r²SCAN single point with band energies (14 atoms, 210 k-points, bands at 484 k-points): 2.3 min on 16 vCPUs (Intel Xeon).", "r²SCAN single point with density of states (14 atoms, 100 k-points, 800-point k-mesh for the density of states): 42 s on 16 vCPUs (AMD EPYC).", "r²SCAN+SOC single point with density of states (14 atoms, 100 k-points, 800-point k-mesh for the density of states): 6.4 min on 16 vCPUs (Intel Xeon).", "Together these used 3.5 vCPU-hours."]}}